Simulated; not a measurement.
{"formula": "IrSi3", "space_group": "P6_3mc", "property": "sound speeds, the Debye temperature, and rough estimates of the thermal conductivity", "method": {"name": "Christoffel's equation for sound, starting from the crystal as relaxed in MS2", "program": "VASP 6.6.1", "in_general": "The elastic constants, from strained cells in the ground state's own method, give the speeds and the Debye temperature. Cahill's model gives the conductivity of a glass, and Slack's formula a rough one for the crystal, with no scattering calculated and the anharmonicity guessed from Poisson's ratio. In our test on 51 measured crystals, with r²SCAN's elastic constants, Slack's was typically off by a factor of 2.6, either way. The ground state's own program gives the stresses. Our own scripts fit the elastic constants to them, and apply the published formulas."}, "caution": "Some of these results are doubtful; see the notes after them.", "values": {"longitudinal_sound_speed_of_a_polycrystal_in_km/s": null, "shear_sound_speed_of_a_polycrystal_in_km/s": null, "Debye_mean_of_the_sound_speeds_in_km/s": null, "highest_sound_speed_in_any_direction_in_km/s": null, "lowest_sound_speed_in_any_direction_in_km/s": null, "acoustic_impedance_of_a_polycrystal_in_MRayl": null, "Debye_temperature_from_the_elastic_constants_in_K": null, "least_lattice_thermal_conductivity_at_300_K_by_Cahill's_model_in_W/(m_K)": null, "lattice_thermal_conductivity_at_300_K_by_Slack's_formula_in_W/(m_K)": null}, "structure": {"cell": {"a": 4.734, "c": 6.267}, "sites": [["Ir", "2b", "1/3", "2/3", 0], ["Si", "6c", 0.167, 0.833, 0.3326]], "relaxed_in": "MS2", "starting_structure": "a calculated one from the Materials Project"}, "notes_on_the_results": {"notes": ["Sound, from the elastic constants by VASP's MS2: there are no speeds to give.", "Stiffness: a strain of about 2% moves atoms by up to 0.33 Å, too far for the stresses to be taken as linear in it, so there are no reliable elastic constants. The crystal is very soft along that motion, or unstable. Atoms of the site Si move furthest, one of them roughly along [011], under the strain ε₁ = −0.5%, ε₂ = −1.5%, ε₄ = −1.5%, ε₅ = +2.6%, ε₆ = −1.7% (x along a and y in the plane of a and b).", "A linear fit to the stresses all the same gives, in GPa, C₁₁ = 39.6, C₁₂ = 309, C₁₃ = 62.9, C₃₃ = 179, C₄₄ = 1.3 (atoms relaxed under strains of about 2%, x along a and y in the plane of a and b). By those the crystal would be mechanically unstable. These numbers may be far off, and don't count as results."]}, "run_times": {"this_calculation": ["The learned potential PET-OMat, finite-difference Hessian to precondition DFT's relaxation, 4 runs (8 atoms): 9 to 12 s each on 4 vCPUs (AMD EPYC), summing to 40 s.", "VASP, MS2 relaxation in a fixed cell for the elastic constants, 2 runs (8 atoms, 2,156 k-points): 3.9 min (3 steps) and 4.0 min (4 steps) on 16 vCPUs (AMD EPYC).", "VASP, MS2 relaxation in a fixed cell for the elastic constants, 2 runs (8 atoms, 2,156 k-points): 32 min (16 steps) and 36 min (13 steps) on 32 vCPUs.", "Together these used 39 vCPU-hours."]}}